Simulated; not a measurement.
{"formula": "Ba2CoBr6", "space_group": "P2_1/c", "property": "relaxed structure and formation energy", "method": {"name": "r²SCAN+U+rVV10 (U = 2.3 eV on Co)", "program": "dft", "known_error": "On oxides and halides with a U in our tests, it missed measured formation enthalpies by 0.03 eV per atom and volumes by 2% on average. Its competing phases and elements may have used any of our builds. Put on one zero, their energies agreed within 0.13 meV per atom in nine of ten, but about one magnetic run in fifty ended in another state."}, "notes": ["A learned potential took the relaxation's first steps, and DFT finished it. No distortion of lower symmetry was looked for, except any that an order of spins or orbitals brings, so the crystal may be unstable against one.", "The hull is built from a list of measured and predicted phases of these elements, in the same method. Most of those were relaxed by a learned potential and then loosely by DFT, which in a few left the potential's cell as it was.", "The energies of the metals with a U, and of O₂, F₂ and Cl₂, each have a shift that is fitted to measured formation enthalpies.", "A label such as Br1 counts that element's sites, in the structure's order.", "The formation energy is relative to bcc Ba, Co's fitted energy and solid Br₂.", "Our list of phases has no other structure of this formula, so none was compared.", "In our tests on five chlorides and bromides, the gap in r²SCAN with a U was up to 1.5 eV too narrow.", "r²SCAN+U+rVV10 can choose the wrong magnetic order, or give one to a crystal that really has none."], "caution": "Some of these results are doubtful; see the notes after them.", "structure": {"cell": {"a": 6.874, "b": 8.14, "c": 12.057, "beta": 123.54}, "sites": [["Ba", "4e", 0.287, 0.1025, 0.7431], ["Co", "2a", 0, 0, 0], ["Br", "4e", 0.1665, 0.0136, 0.25], ["Br", "4e", 0.2098, 0.7074, 0.045], ["Br", "4e", 0.3601, 0.1678, 0.0426]], "relaxed_in": "r²SCAN+U+rVV10 (U = 2.3 eV on Co)", "before_relaxation": {"source": "a calculated one from the Alexandria database", "space_group": "P2_1/c", "cell": {"a": 7.116, "b": 8.296, "c": 12.278, "beta": 124.18}, "sites": [["Ba", "4e", 0.2822, 0.1055, 0.744], ["Co", "2a", 0, 0, 0], ["Br", "4e", 0.1538, 0.0169, 0.2449], ["Br", "4e", 0.2081, 0.7112, 0.0488], ["Br", "4e", 0.3542, 0.1618, 0.0457]]}}, "values": {"formation_energy_eV_per_atom": -1.921, "energy_above_hull_meV_per_atom": 10, "band_gap_eV": 2.91, "gap_is_direct": true, "least_direct_gap_eV": 2.91, "density_g_per_cm3": 4.8, "volume_Å3_per_atom": 31.24, "magnetic_order": "antiferromagnetic", "kind_of_order_is_decided_in_this_method": true, "net_moment_μB_per_formula_unit": 0.0, "dimensions_of_bonding": 3, "is_polar": false, "nearest_neighbours_Å": {"Co–Br": 2.57, "Ba–Br": 3.24}, "neighbours": {"Ba": "9 Br (8 at 3.24 to 3.40 and 1 at 3.83 Å)", "Co": "6 Br (2 at 2.57, 2 at 2.62 and 2 at 2.68 Å) [CoBr₆ octahedron, angles 85 to 95°]", "Br1": "1 Co at 2.57 Å and 3 Ba (1 at 3.25, 1 at 3.30 and 1 at 3.83 Å)", "Br2": "1 Co at 2.68 Å and 3 Ba (1 at 3.31, 1 at 3.33 and 1 at 3.37 Å)", "Br3": "1 Co at 2.62 Å and 3 Ba (1 at 3.24, 1 at 3.31 and 1 at 3.40 Å)"}, "lowest_mixture_of_other_formulas": [{"formula": "BaBr2", "space_group": "Pnma", "share_of_atoms": 0.667, "formation_energy_eV_per_atom": -2.556, "structure_is_from": "the Materials Project"}, {"formula": "CoBr2", "space_group": "P-3m1", "share_of_atoms": 0.333, "formation_energy_eV_per_atom": -0.679, "structure_is_from": "the Materials Project"}], "energy_above_that_mixture_meV_per_atom": 10}, "notes_on_the_results": {"notes": ["Through its 9 Br, Ba shares faces with 2 Ba and 2 Co, edges with 2 Ba and 1 Co, and corners with 8 Ba and 1 Co. Through its 6 Br, Co shares faces with 4 Ba, edges with 2 Ba, and corners with 2 Ba.", "Occupations of the d shells' natural orbitals, out of 1 for each spin, with U = 2.3 eV on Co: Co, majority 1.00 × 5 and minority 0.99 × 2, 0.17, 0.13, 0.03.", "The electrons with a U may settle in several states, and this is the lowest that a search found in this cell.", "The band gap is direct, at the zone-boundary point k = (0, 0.5, 0.5). The conduction bands are as low at the zone-boundary point k = (0, 0, 0.5), to within 0.01 eV. Here k is in the reciprocal axes of the conventional cell."]}, "run_times": {"relaxation_and_ground_state": ["The learned potential PET-OMat, first guess at the structure, which DFT may not use (18 atoms): 10 s on 4 vCPUs (AMD EPYC).", "r²SCAN+U+rVV10 single point, 16 runs (spin-polarised): from 9 s (18 atoms, 24 k-points, light settings) to 64 s (18 atoms, 72 k-points) on 16 vCPUs (Intel Xeon), summing to 5.7 min.", "r²SCAN+U+rVV10 single point (18 atoms, 24 k-points, light settings): 14 s on 4 vCPUs (Intel Xeon).", "r²SCAN+U+rVV10 search for the lowest filling of the orbitals, 3 runs (18 atoms, spin-polarised, light settings): from 77 s to 14 min (both of those: 6 k-points) on 4 vCPUs (Intel Xeon), summing to 21 min.", "r²SCAN+U+rVV10 relaxation, 2 runs (18 atoms, 24 k-points, spin-polarised): 43 s (5 steps) and 47 s (6 steps) on 16 vCPUs (Intel Xeon).", "r²SCAN+U+rVV10 single point with band energies, 2 runs (18 atoms, 72 k-points, spin-polarised): 59 s (bands at 79 k-points) and 98 s (bands at 78 k-points) on 16 vCPUs (Intel Xeon).", "Together these used 4.0 vCPU-hours."]}}